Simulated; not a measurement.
{"formula": "Rb2VSeS2", "space_group": "C2/m", "property": "relaxed structure and formation energy", "method": {"name": "r²SCAN+rVV10", "program": "dft"}, "notes": ["A learned potential took the relaxation's first steps, and DFT finished it. No distortion of lower symmetry was looked for, except any that an order of spins or orbitals brings, so the crystal may be unstable against one.", "The hull is built from a list of measured and predicted phases of these elements, in the same method. Most of those were relaxed by a learned potential and then loosely by DFT, which in a few left the potential's cell as it was.", "In our tests the cohesive energies of 22 transition metals missed by 0.4 eV per atom on average, and a compound carries its elements' errors in proportion.", "A label such as Rb1 counts that element's sites, in the structure's order.", "The formation energy is relative to bcc Rb, bcc V, trigonal Se and orthorhombic S₈.", "Our list of phases has no other structure of this formula, so none was compared."], "caution": "Some of these results are doubtful; see the notes after them.", "values": {"formation_energy_eV_per_atom": -1.351, "energy_above_hull_meV_per_atom": 3, "cohesive_energy_eV_per_atom": 3.93, "band_gap_eV": 0.84, "gap_is_direct": false, "least_direct_gap_eV": 0.99, "density_g_per_cm3": 3.31, "volume_Å3_per_atom": 30.48, "magnetic_order": "none", "dimensions_of_bonding": 3, "is_polar": false, "nearest_neighbours_Å": {"V–S": 2.15, "V–Se": 2.28, "Rb–S": 3.28}, "neighbours": {"Rb1": "4 S (1 at 3.28, 1 at 3.35 and 2 at 3.44 Å) and 3 Se (1 at 3.43 and 2 at 3.51 Å)", "Rb2": "5 S (1 at 3.36, 2 at 3.52 and 2 at 3.58 Å) and 2 Se at 3.48 and 3.51 Å", "V": "3 S (1 at 2.15 and 2 at 2.23 Å), 1 Se at 2.28 Å and 1 V at 2.74 Å [VS₃Se tetrahedron, angles 104 to 113°]", "Se": "1 V at 2.28 Å and 5 Rb (1 at 3.43, 1 at 3.48 and 3 at 3.51 Å)", "S1": "2 V at 2.23 Å (76° apart) and 4 Rb (2 at 3.44 and 2 at 3.58 Å)", "S2": "1 V at 2.15 Å and 5 Rb at 3.28 to 3.52 Å"}, "lowest_mixture_of_other_formulas": [{"formula": "Rb3VS4", "space_group": "Pnma", "share_of_atoms": 0.556, "formation_energy_eV_per_atom": -1.405, "structure_is_from": "the Materials Project"}, {"formula": "Rb3VSe4", "space_group": "Pnma", "share_of_atoms": 0.333, "formation_energy_eV_per_atom": -1.274, "structure_is_from": "Alexandria"}, {"formula": "VS", "space_group": "P6_3/mmc", "share_of_atoms": 0.111, "formation_energy_eV_per_atom": -1.338, "structure_is_from": "the Materials Project"}], "energy_above_that_mixture_meV_per_atom": 3}, "structure": {"cell": {"a": 13.315, "b": 6.981, "c": 9.676, "beta": 125.57}, "sites": [["Rb", "4i", 0.0788, 0, 0.3572], ["Rb", "4i", 0.2846, 0, 0.1728], ["V", "4i", 0.3944, 0, 0.8372], ["Se", "4i", 0.3957, 0, 0.6029], ["S", "4g", 0, 0.2482, 0], ["S", "4i", 0.2115, 0, 0.7766]], "relaxed_in": "r²SCAN+rVV10", "before_relaxation": {"source": "a calculated one from the Open Quantum Materials Database", "space_group": "C2/m", "cell": {"a": 13.71, "b": 7.097, "c": 9.906, "beta": 126.51}, "sites": [["Rb", "4i", 0.0777, 0, 0.3563], ["Rb", "4i", 0.2946, 0, 0.1784], ["V", "4i", 0.394, 0, 0.8394], ["Se", "4i", 0.391, 0, 0.6056], ["S", "4g", 0, 0.2515, 0], ["S", "4i", 0.2147, 0, 0.7804]]}}, "notes_on_the_results": {"notes": ["Through its 1 Se and 3 S, V shares an edge with 1 V. That count leaves out Rb.", "No lower state came from starting with parallel or opposed spins. The first, coarse run had moments, which died in the relaxation.", "The band gap is indirect, from the zone-boundary point k = (0.5, 0.5, −0.5) to Γ. The least direct gap lies at a point near k = (0, 0.43, 0). Here k is in the reciprocal axes of the conventional cell.", "At its size, the gap in r²SCAN+rVV10 is typically 20 to 40% too narrow, by our tests, and can be under half the real one."], "on_the_method": {"known_error": "On compounds with a large volume per atom in our tests, it missed measured formation enthalpies by 0.06 eV per atom and volumes by 1.7% on average. Its competing phases and elements may have used any of our builds. Put on one zero, their energies agreed within 0.13 meV per atom in nine of ten, but about one magnetic run in fifty ended in another state."}}, "run_times": {"relaxation_and_ground_state": ["The learned potential PET-OMat, first guess at the structure, which DFT may not use (12 atoms): 8 s on 4 vCPUs (AMD EPYC).", "r²SCAN+rVV10 single point, 4 runs (12 atoms): from 11 s (36 k-points, light settings) to 27 s (36 k-points, spin-polarised, light settings) on 4 vCPUs (AMD EPYC), summing to 77 s.", "r²SCAN+rVV10 single point, 2 runs (12 atoms): 7 s (144 k-points) and 7 s (120 k-points) on 16 vCPUs (AMD EPYC).", "r²SCAN+rVV10 relaxation, 2 runs (12 atoms, 48 k-points, spin-polarised, 6 steps): 13 to 14 s each on 16 vCPUs (AMD EPYC).", "r²SCAN+rVV10 single point with band energies, 2 runs (12 atoms, 72 k-points): 7 s (bands at 21 k-points) and 15 s (bands at 107 k-points) on 16 vCPUs (AMD EPYC).", "Together these used 22 vCPU-minutes."]}}